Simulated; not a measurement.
{"property": "core-level binding energies and their shifts (XPS)", "surface": "AlN(0001), with three F for every four top Al atoms", "species": "MeOH (methanol), adsorbed whole. Its O is bonded to 1 Al of the surface. It donates 1 hydrogen bond. Within the slab 3 Al–F bonds opened.", "structure_from": "r²SCAN+rVV10 in our DFT code relaxed it, after a search with a learned potential. It's the lowest structure found in which the adsorbate stays whole, and its reactions, which may lead lower, weren't searched for. In that functional it lies at -2.50 eV from the clean slab and the free adsorbate.", "series": ["Core levels after adsorption of water and the alcohols, ROH, on AlN(0001), with three F for every four top Al atoms, changing the group R", "Core levels after adsorption of MeOH on F-ended (0001) faces of semiconductors, changing the compound", "Core levels after adsorption of MeOH on AlN(0001), changing how the surface is ended"], "slab": "The slab was cut from the bulk crystal, with 4 bilayers, and H on three in four of the back's N atoms, which fills its bands. The lowest 2 bilayers and those H are held. The top's arrangement is the lowest in DFT of several that annealing with the learned potential PET-MAD-S proposed. Here its cell has 48 N, 48 Al, 13 H, 9 F, C and O in all, on 1.00 nm², which makes 1.00 of the added species per nm². The slab is undoped, so the field of the crystal's spontaneous polarisation isn't screened by carriers. Its lowest empty level lies at its back, which narrows its gap and can take an adsorbate's electron. In the pattern that was calculated for this cell, two F in three lean into uneven bridges.", "definition": "A binding energy is the energy that takes one electron out of that atom's core shell, with the other electrons relaxed and the nuclei held, as in the main line of an X-ray photoelectron spectrum (XPS). It counts from the clean face's vacuum level, with the substrate's own lines held where they are on the clean face, as spectra are aligned in practice. A measured spectrum counts from the sample's Fermi level, and so lies several eV lower, so it's the distances between the lines here, the substrate's included, that compare with one. A shift is this line less the other, so that a positive one is a higher binding energy. Its initial-state part is the change in the depth of the shell's Kohn–Sham level without a hole, and its final-state part is the rest, which is negative where the hole is better screened. Satellites, multiplets and vibrations are left out.", "method": "Plane-wave PAW DFT in VASP 6.6.1, in r²SCAN, HSE06 and PBEsol, all on that one structure, with a cutoff of 450 eV, real-space projectors, Gaussian smearing of 0.05 eV, the Γ point, and the Coulomb kernel cut off across the vacuum. The PAW files are N_GW, Al_GW, H, F, C and O. Each energy is the difference of two self-consistent total energies, with and without the hole (ΔSCF). The hole is spherical and has no spin, and the rest of the core is frozen. The runs have no spin. The electron leaves the slab. Our own classical correction turns the thin slab, with a hole in every cell, into a thick solid with one hole. It treats the hole as a charge in a layered dielectric (after Komsa and Pasquarello, Phys. Rev. Lett. 110, 095505, 2013), whose permittivity is the slab's own answer to a field in r²SCAN. With a hole the bands' fillings are held, with few or no empty bands, so VASP's warnings of too few bands and of their order are expected. The energy is minimised until a step gains under 3 meV, or for at most 16 steps (twice, if those still gain over 30), in PBEsol from the ground state's orbitals, and then in each other functional from the last one's. That aims at the state which grows out of the ground state, though where the hole pulls an empty level down, electrons can drift into it. Charges are Bader's, from critic2, and count the hole's own. They're only a rough guide to a shift, since a hole makes its atom's basin swell, and the border between two atoms of one element moves easily. So a species' gain of Bader electrons overstates what the hole draws from the slab, most of all where its atom is bonded to the surface. A bond here is a distance within about 0.4 Å of the sum of two covalent radii.", "scale": "The calculation gives only differences, so each functional is made to match one measured line of each element, which no shift depends on: O 1s at 539.9 eV in H2O gas (as given by Ozaki et al., 2016); C 1s at 290.84 eV in CH4 gas (as given by Wang and Chong, 2025); Al 2p3/2 at 72.7 eV from the Fermi level in aluminium (as given by Preobrajenski et al., 2021), with HSE06 made to match r²SCAN on AlCl3 gas instead; F 1s at 694.31 eV in HF gas (as given by Beach, 1985); N 1s at 405.52 eV in NH3 gas (as given by Jana and Herbert, 2023). ", "known_errors": "Our lab check was on OH, water and small molecules on oxides, half of them on TiO₂. r²SCAN missed 14 measured shifts between two lines of one element in one sample by 0.30 eV on average, or 11% of their mean size (HSE06 by 0.31 eV and PBEsol by 0.29 eV), and by 1.1 at most, and had the right sign in 14 of the 14 of 0.2 eV or more. It missed 4 distances between lines of unlike elements by 0.34 eV on average, or 0.16% (HSE06 by 0.26 eV and PBEsol by 0.53 eV), and by 0.5 at most. That met our own marks. It had no case like this one, with such a species on this sort of substrate, so these values' errors may be larger. The scale of Al is set in a metallic crystal, and carries over to other materials less well. On such scales r²SCAN's binding energies of gases were off from measurements by -0.1 to +0.1 eV for Sn, -1.2 to -0.3 eV for Ti, -1.1 to -0.3 eV for Cr, +0.3 to +0.4 eV for Fe and +0.2 to +0.9 eV for Co (at most 0.3%), and no other element was tested. A distance between such a line and another element's has that error too, and shifts between like compounds should be surer. On the molecules by which we chose the PAW files, r²SCAN's shifts differed on average from those of all-electron PySCF, whose whole core relaxes, by 0.03 eV for O (2%; 8 molecules; 0.05 eV in the final-state part alone), 0.05 eV for C (1%; 10 molecules; 0.03 eV in the final-state part alone), 0.15 eV for Al (6%; 6 molecules; 0.09 eV in the final-state part alone), 0.03 eV for F (3%; 8 molecules; 0.01 eV in the final-state part alone) and 0.04 eV for N (1%; 8 molecules; 0.02 eV in the final-state part alone). In tests on a few insulators and semiconductors, a line moved by 0.03 eV on average and 0.16 at most with the holes twice as far apart, at the same coverage (21 holes, in PBEsol); by 0.03 eV on average and 0.10 at most with a thicker slab (9 holes, in PBEsol); by 0.01 eV on average and 0.08 at most with a finer k-mesh (15 holes, in PBEsol); by 0.03 eV on average and 0.13 at most with a cutoff of 600 eV and exact projectors (9 holes, in r²SCAN). Between our thin slabs of one compound, the distance of the substrate's own lines from each other varies by up to about 0.4 eV (0.7 in SrTiO₃). No shift of a surface species from a free molecule was checked against measurements, and such a one also has the error of the face's vacuum level. The lines are for this coverage, and include the field of the species in the other cells. In three PBEsol tests outside metals, a quarter of the coverage moved a line by 0.14 to 0.37 eV, or 14 to 27% of the species' change to the vacuum level. A line also depends on its structure: bonds 0.02 Å shorter moved one molecule's Hf 4f by 0.22 eV.", "substrate": {"about": "Its own lines are of a hole on one atom near the clean slab's middle, which is only 5 Å under its outermost atoms, moved by their initial-state shifts to the mean of that element's atoms there.", "doubt": "This polar slab has a field of its own, which tilted the inner levels by about 0.38 eV a bilayer in a PBEsol test of one ending. That lowers the top's lines against the substrate's own by roughly 0.55 eV, which isn't taken out, and can be most of a shift.", "binding_energy_eV": {"Al 2p3/2": {"r²SCAN": 80.04, "HSE06": 80.06, "PBEsol": 79.88}, "N 1s": {"r²SCAN": 403.33, "HSE06": 403.48, "PBEsol": 403.47}}, "standard_deviation_of_those_atoms'_levels_in_r²SCAN_eV": {"Al": 0.25, "N": 0.09}, "electronic_permittivity_in_the_slab's_middle_in_r²SCAN": 4.3, "change_of_the_vacuum_level_from_the_clean_face's_in_r²SCAN_eV": -0.18}, "lines": [{"line": "O 1s", "atom": "O1", "which_is": "O in MeOH, bonded to H and C, and to Al of the surface", "atoms_like_it_with_itself": 1, "bond_lengths_ang": {"H": [0.99], "C": [1.46], "surface Al": [1.84]}, "hydrogen_bonds": ["donated to F, 1.63 Å from the H"], "height_over_the_clean_face's_outermost_heavy_atom_ang": 0.1, "binding_energy_eV": {"r²SCAN": 540.12, "HSE06": 540.13, "PBEsol": 540.09}, "shifts": [{"from": "free MeOH's O bonded to H and C", "eV": {"r²SCAN": 1.02, "HSE06": 1.03, "PBEsol": 0.91}, "initial-state_part_in_r²SCAN_eV": 2.9, "final-state_part_in_r²SCAN_eV": -1.88}], "in_r²SCAN": {"bader_charge_without_and_with_the_hole_e": [-1.37, -0.85], "species'_gain_of_bader_electrons_with_the_hole": 0.16, "correction_for_the_hole's_images_already_included_eV": 3.37}}, {"line": "C 1s", "atom": "C2", "which_is": "C in MeOH, bonded to 3 H and O", "atoms_like_it_with_itself": 1, "bond_lengths_ang": {"H": [1.08, 1.09, 1.09], "O": [1.46]}, "height_over_the_clean_face's_outermost_heavy_atom_ang": 1.4, "binding_energy_eV": {"r²SCAN": 292.71, "HSE06": 292.78, "PBEsol": 292.6}, "shifts": [{"from": "free MeOH's C bonded to 3 H and O", "eV": {"r²SCAN": 0.21, "HSE06": 0.26, "PBEsol": 0.12}, "initial-state_part_in_r²SCAN_eV": 1.45, "final-state_part_in_r²SCAN_eV": -1.24}], "in_r²SCAN": {"bader_charge_without_and_with_the_hole_e": [0.4, -0.59], "species'_gain_of_bader_electrons_with_the_hole": 0.12, "correction_for_the_hole's_images_already_included_eV": 3.58}}, {"line": "Al 2p3/2", "atom": "Al3", "which_is": "surface Al bonded to 3 N, and to O of the species", "atoms_like_it_with_itself": 1, "bond_lengths_ang": {"N": [1.89, 1.89, 1.9], "species O": [1.84]}, "height_over_the_clean_face's_outermost_heavy_atom_ang": -1.7, "binding_energy_eV": {"r²SCAN": 80.38, "HSE06": 80.41, "PBEsol": 80.2}, "shifts": [{"from": "the substrate's own line", "eV": {"r²SCAN": 0.34, "HSE06": 0.35, "PBEsol": 0.32}, "initial-state_part_in_r²SCAN_eV": 0.06, "final-state_part_in_r²SCAN_eV": 0.28}], "in_r²SCAN": {"bader_charge_without_and_with_the_hole_e": [2.43, 2.74], "correction_for_the_hole's_images_already_included_eV": 3.03}}, {"line": "F 1s", "atom": "F4", "which_is": "surface F bonded to Al", "atoms_like_it_with_itself": 3, "bond_lengths_ang": {"Al": [1.67]}, "height_over_the_clean_face's_outermost_heavy_atom_ang": 0.0, "binding_energy_eV": {"r²SCAN": 690.59, "HSE06": 690.54, "PBEsol": 690.55}, "in_r²SCAN": {"bader_charge_without_and_with_the_hole_e": [-0.86, -0.01], "range_of_the_like_atoms'_initial-state_shifts_from_this_one_eV": [-0.05, 0.13], "correction_for_the_hole's_images_already_included_eV": 3.24}}, {"line": "Al 2p3/2", "atom": "Al5", "which_is": "surface Al bonded to 3 N and F", "atoms_like_it_with_itself": 2, "bond_lengths_ang": {"N": [1.86, 1.88, 1.93], "F": [1.96]}, "height_over_the_clean_face's_outermost_heavy_atom_ang": -1.8, "binding_energy_eV": {"r²SCAN": 81.05, "HSE06": 81.1, "PBEsol": 80.83}, "shifts": [{"from": "the substrate's own line", "eV": {"r²SCAN": 1.01, "HSE06": 1.05, "PBEsol": 0.96}, "initial-state_part_in_r²SCAN_eV": 0.73, "final-state_part_in_r²SCAN_eV": 0.28}], "in_r²SCAN": {"bader_charge_without_and_with_the_hole_e": [2.42, 2.65], "correction_for_the_hole's_images_already_included_eV": 2.95}}], "agreement_of_the_functionals": {"shifts_whose_sign_they_agree_on": 4, "shifts_whose_sign_they_disagree_on": 0, "their_mean_span": "0.09 eV, or 15% of the shifts' mean size"}, "clean_face's_top_atoms'_binding_energies_in_r²SCAN_eV": ["F bonded to Al, 0.0 Å deep: 690.78", "Al bonded to 3 N and 2 F, 1.7 Å deep: 81.33", "F bonded to 2 Al, 0.5 Å deep: 692.13", "Al bonded to F and 3 N, 1.7 Å deep: 80.08", "Al bonded to F and 3 N, 1.8 Å deep: 80.69"], "structure": {"about": "In Å, with z along the outward normal. The atoms with lines are numbered, and the rest of the species and the slab's nearest atoms follow.", "cell_ang": [[10.752, 0.0, 0.0], [-5.376, 9.311, 0.0], [0.0, 0.0, 23.0]], "atoms": ["O1 0.00 0.00 0.00", "C2 -0.61 0.25 1.30", "Al3 -0.49 0.04 -1.78", "F4 4.82 -6.28 -0.11", "Al5 5.07 -2.91 -1.86", "H -1.20 -0.62 1.58", "H 0.20 0.43 2.00", "H -1.22 1.15 1.21", "H 0.86 -0.47 0.13", "F 2.18 -1.39 -0.14", "Al 4.93 -6.14 -1.76", "N 6.81 -3.08 -2.49", "N 4.02 -1.44 -2.38", "N -1.41 -1.52 -2.35", "N -1.35 1.60 -2.40", "N 1.29 0.03 -2.43", "N 4.08 -4.51 -2.32", "F 5.97 -1.72 -0.59", "F -2.72 0.17 -0.55", "Al 2.21 -1.51 -1.84", "F 2.49 1.55 -0.21", "Al 7.50 -1.43 -1.77", "F -0.52 -2.96 -0.08", "N 6.70 -6.17 -2.41", "Al 6.75 -3.07 -4.34", "Al -3.14 1.44 -1.84", "Al 4.02 -1.50 -4.30", "N 4.93 -3.05 -4.91", "Al -1.37 -1.52 -4.26", "Al -1.35 1.59 -4.29", "Al 4.94 0.15 -1.89", "Al 7.63 -4.63 -1.80", "Al 4.04 -4.59 -4.25"]}, "run_times": ["the ground state of a slab in VASP, in PBEsol and then r²SCAN and then HSE06, with its answer to a field (120 atoms): 532 s on 16 vCPUs (Intel Xeon).", "a core hole of a slab in VASP, in PBEsol and then r²SCAN and then HSE06, 5 runs (120 atoms): 349 to 548 s each on 16 vCPUs (AMD EPYC, Intel Xeon)."]}